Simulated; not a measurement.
{"formula": "Ga4SnSb2Se", "space_group": "I-42m", "property": "point defect", "of": {"defect": "F on Se's site"}, "method": {"name": "r²SCAN+rVV10 supercell at one k-point, searched from several starting structures in PBEsol, corrected for its size, and set against HSE06's band edges", "program": "VASP 6.6.1, with our DFT code for the band edges and the permittivity, and pydefect 0.10.1 for the correction", "known_error": "Twenty donors' levels were 0.15 eV from measured ones on average, but the seven deeper than 0.1 eV were 0.4 off and the worst 1.4; formation energies were 0.5 eV off for Schottky and Frenkel pairs, nearly all in halides, and a like calculation of neutral oxygen vacancies was 0.8 eV off."}, "notes": ["Charges from +1 to −1 were calculated, in a supercell of 48 atoms whose images lie 11.3 Å apart. There, at one mean-value k-point, away from Γ, VASP relaxed eleven defect structures with PBEsol, and then, with r²SCAN+rVV10, the best at each charge that the defect held. A relaxation stops, often at its first step in the second functional, once it is predicted to gain under 4 meV more in the first or 8 meV in the second, and that gain is counted. One that runs out of steps may have up to 50 meV left. The size correction (after Kumagai and Oba) uses a static permittivity of 16.0 to 17.5 by axis, from our DFT code's perturbation theory with r²SCAN. That functional gives this crystal a direct gap of only 0.35 eV, so the permittivity is a rough one, from a coarse k-mesh that avoids the points of high symmetry.", "F₂ is taken as no richer than at 1000 K and 1 bar, and all else is at 0 K.", "The remaining notes are on the crystal's structure and ground state.", "The ground state's two gaps alone don't show whether spin–orbit coupling has inverted the bands.", "With spin–orbit coupling a gap in r²SCAN+rVV10 is usually too narrow, unless the bands are inverted, so it needn't be nearer the real one than the gap without."], "caution": "Some of these results are doubtful; see the notes after them.", "values": {"host_band_gap_eV": 0.67, "stable_charges": [1, -1], "further_charges_may_be_stable": true, "transition_levels": [{"charges": "+1/-1", "above_valence_band_eV": 0.05, "below_conduction_band_eV": 0.62}], "formation_energy_with_fermi_level_at_valence_band_top_eV": {"+1": 1.84, "-1": 1.94}, "formation_energy_with_fermi_level_in_mid_gap_eV": 1.6, "growth_for_these_energies": {"favours_the_defect": "most", "chemical_potentials_from_elements_at_0_K_eV": {"F": -3.93, "Se": -1.35}, "in_equilibrium_with": ["the phases into which the crystal would decompose, in its place", "elemental Ga", "solid GaSe from the Materials Project", "solid GaF₃ from the Materials Project"]}}, "structure": {"cell": {"a": 6.032, "c": 12.081}, "sites": [["Ga", "8i", 0.2473, 0.2473, 0.3778], ["Sn", "2a", 0, 0, 0], ["Sb", "4d", 0, 0.5, 0.25], ["Se", "2b", 0, 0, 0.5]], "relaxed_in": "r²SCAN+rVV10", "starting_structure": "a calculated one from the Alexandria database"}, "ground_state": {"method": "r²SCAN+rVV10", "program": "our DFT code", "energy_above_hull_meV_per_atom": 47, "magnetic_order": "none"}, "notes_on_the_results": {"notes": ["Aligned by the mean electrostatic potential, HSE06's valence-band top lies 0.12 eV below r²SCAN+rVV10's, and its conduction-band bottom 0.22 eV above r²SCAN+rVV10's, whose gap is 0.34 eV with the supercell's settings. These values leave out spin–orbit coupling, which narrows the ground state's gap by 0.12 eV. Unless it is said below, a deep level stays put while those edges move, so its depth changes by that edge's shift.", "The level (+1/−1) takes more than one electron at once, but there the charge 0 lies 0.03 eV higher by a hydrogen-like estimate, so near that a negative U isn't shown.", "At a charge of +1, it has 3 Ga at 2.08 to 2.47 Å, where Se had 4 Ga at 2.57 Å (of which 1 Ga is now 3.67 Å away), and lies 0.7 Å off the site. At a charge of −1, it has 2 Ga at 2.02 Å, where Se had 4 Ga at 2.57 Å (of which 2 Ga are now 3.10 to 3.13 Å away), and lies 1.3 Å off the site, and 2 Ga atoms have moved 0.7 Å towards the defect's site.", "These energies put the crystal 47 meV per atom above its competing phases of other formulas, so it is taken as level with them, which narrows the chemical potentials' range or fixes them.", "The level (+1/−1) lies so near the valence-band top that the charge +1 may not be stable. Only the nearest neighbours are listed, so longer bonds may be left out.", "The remaining notes are on the crystal's structure and ground state.", "In r²SCAN+rVV10, a gap as narrow as this crystal's is often half the real one, or less."]}, "run_times": {"this_property": ["Our DFT code, r²SCAN single point, 2 runs (8 atoms): 7 s (75 k-points) and 12 s (200 k-points) on 4 vCPUs (AMD EPYC).", "Our DFT code, r²SCAN single point with band energies, 4 runs (8 atoms, 5×5×5 k-mesh): from 6 s (bands at 4 k-points) to 19 s (bands at 70 k-points) on 4 vCPUs, summing to 44 s.", "Our DFT code, HSE06 single point with band energies (8 atoms, 75 k-points, bands at 2 k-points): 41 s on 16 vCPUs (AMD EPYC).", "Our DFT code, r²SCAN DFPT permittivity and Born charges with their ground state (8 atoms, 75 k-points): 9.6 min on 4 vCPUs (AMD EPYC 9R45).", "Our DFT code, r²SCAN DFPT Γ-point phonons with their ground state (8 atoms, 75 k-points): 12 min on 16 vCPUs (AMD EPYC).", "pydefect, finite-size charge corrections, 10 runs: 2 to 5 s each on 4 vCPUs, summing to 29 s.", "Its runs, timed or not, include those on the perfect crystal, and any on an element, but not those behind its hull of competing phases."]}}